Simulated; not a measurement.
{"formula": "HfZrZn17", "space_group": "R3m", "property": "Bader charges", "method": {"name": "r²SCAN, with Bader's analysis of the density", "program": "our DFT code", "known_error": "In our tests on over 100 crystals, our DFT code's and VASP's mean charges of an element differed by 0.01 e in the median, and by about 0.3 e at most, in perchlorates, where our DFT code's match a calculation with all the electrons."}, "notes": ["Sites are numbered by element in the order of the structure's list, and are given only where an element's atoms differ by 0.05 e or more.", "A Bader charge is not an oxidation state: in a salt it's usually smaller, and in an alloy it also counts how the atoms share the space.", "Our own script averages the atoms' charges, and gives any maximum of the density on a bond between two like atoms of a non-metal or metalloid to those atoms.", "Electrons between the atoms, as in an electride, count as an atom's unless the density has a maximum there.", "The values leave out spin–orbit coupling."], "values": {"mean_charges_e": {"Hf": 1.47, "Zr": 1.45, "Zn": -0.17}, "charges_of_unlike_sites_e": {"Zn1": -0.13, "Zn2": -0.15, "Zn3": -0.2, "Zn4": -0.13, "Zn5": -0.19, "Zn6": -0.18}, "mean_basin_volumes_Å3": {"Hf": 16.8, "Zr": 16.6, "Zn": 14.4}}, "structure": {"cell": {"a": 8.693, "c": 12.743}, "sites": [["Hf", "3a", 0, 0, -0.0001], ["Zr", "3a", 0, 0, 0.3319], ["Zn", "3a", 0, 0, 0.566], ["Zn", "3a", 0, 0, 0.7679], ["Zn", "9b", 0.1598, 0.8402, 0.1508], ["Zn", "9b", 0.1658, 0.8342, 0.4988], ["Zn", "9b", 0.1718, 0.8282, 0.8485], ["Zn", "18c", 0.0009, 0.3034, 0.666]], "relaxed_in": "r²SCAN", "starting_structure": "a calculated one from the Alexandria database"}, "ground_state": {"method": "r²SCAN", "program": "our DFT code", "energy_above_hull_meV_per_atom": 11, "magnetic_order": "none"}, "run_times": {"this_property": ["Our DFT code, r²SCAN single point with Bader charges (19 atoms, 400 k-points): 41 s on 16 vCPUs (AMD EPYC)."]}}